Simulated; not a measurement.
{"formula": "ScMoB3", "space_group": "Cmcm", "property": "optical response and colour of a metal", "method": {"name": "r²SCAN", "program": "dft", "known_error": "In our tests on 21 metals, its reflectance near 633 nm missed the measured one by 4 percentage points in the median, but by 19 to 28 in copper, TiN and AuAl₂, and in an earlier test by 38 in VN."}, "notes": ["The spectrum is that of independent particles, without local fields or spin–orbit coupling. The free electrons' damping isn't calculated, but taken as 0.1 eV. The transitions between bands are smeared by 0.1 eV, and their lifetimes, which would smooth peaks and dips, are left out.", "A reflectance is a flat surface's at normal incidence, and the colour is that of its mirror reflection in daylight. They and ε are means over polarisations. The film is free-standing and has that mean ε, and the sunlight is AM1.5G. The sphere is far smaller than the wavelength, and a value for a range is a mean over photon energy. The dip is the lowest clear local minimum from 390 to 750 nm, and its place is only rough.", "The lowest plasmon is taken as the first energy at which ε₁ rises through zero with an ε₂ under 2, or under 5 if that zero is sharp. The strongest peak of energy loss can lie far higher. Over 8 eV ε₁ often grazes zero, so the plasmon can be many eV wide, and another zero could have counted. Its energy hasn't been tested against measurement."], "structure": {"cell": {"a": 3.324, "b": 19.254, "c": 3.108}, "sites": [["Sc", "4c", 0, 0.0712, 0.25], ["Mo", "4c", 0, 0.794, 0.25], ["B", "4c", 0, 0.382, 0.25], ["B", "4c", 0, 0.4766, 0.25], ["B", "4c", 0, 0.6674, 0.25]], "relaxed_in": "r²SCAN", "starting_structure": "a calculated one from the Open Quantum Materials Database"}, "values": {"unscreened_plasma_energy_of_free_electrons_eV": 3.57, "least_unscreened_plasma_energy_over_polarisations_eV": 2.98, "polarisation_of_plasmon_and_onset": "along c", "lowest_plasmon_eV": 22.5, "interband_onset_eV": null, "reflectance_percent": {"450 nm": 46, "550 nm": 52, "633 nm": 54, "650 nm": 55}, "permittivity_at_633_nm": {"ε1": 0.82, "ε2": 21}, "dip_in_reflectance": {"wavelength_nm": 400, "reflectance_percent": 42}, "interband_ε2": {"0.5 eV": 52, "0.75 eV": 39, "1 eV": 35, "1.25 eV": 31, "1.5 eV": 29, "2 eV": 21, "3 eV": 13, "5 eV": 11}, "colour_CIELAB": {"L*": 77, "a*": 0, "b*": 6, "C*": 6}, "sunlight_absorbed_by_an_opaque_piece_percent": 44, "daylight_through_a_10_nm_film_percent": 24, "width_of_hyperbolic_range_eV": 0.0, "absorption_of_a_small_sphere_in_water_um2_per_um3": {"400 to 700 nm": 14, "700 to 1350 nm": 4.7}, "mean_interband_ε2_from_800_to_2500_nm": 36}, "ground_state": {"method": "r²SCAN", "program": "dft", "energy_above_hull_meV_per_atom": 40, "magnetic_order": "none"}, "notes_on_the_results": {"notes": ["The free electrons' plasma energy is 3.57 eV (3.5 along a, 3.0 along b and 4.1 along c). The plasmon is given for light polarised along c, where the crystal conducts best. That polarisation's ε₁ first rises through zero at 1.06 eV, but with an ε₂ of 25 that is too damped to count as a plasmon. The lowest zero that is sharp, or has little loss, is the plasmon at 22.50 eV.", "Up to 8 eV, the mean ε₂ of the transitions between bands has a local peak of 16 at 3.5 eV. For light polarised along c, the ε₂ of the transitions between bands is already over 1 at 0.3 eV, the lowest energy that is looked at, so no onset is given. A clear window, in which it stays under 1 just above the plasmon, is looked for only where the plasmon lies under 5 eV.", "At 633 nm, by axis, ε is −0.89 + 21i along a, −0.04 + 25i along b and 3.4 + 19i along c. Depending on the polarisation, it reflects 55% along a, 57% along b and 50% along c, a contrast of 7 points.", "The absorption of a small sphere of it in water has no strong, clear peak between 0.5 and 5 eV, but rises to 48 μm² per μm³ by 5 eV. The sphere's plasmon needs ε₁ near −3.5 and a small ε₂.", "From 5.91 eV to 7.82 eV, ε₁ is negative for one polarisation and positive for another, and that is the widest of several such stretches. But to count as hyperbolic it has to be larger in size than ε₂ in both, and no such range is 0.05 eV wide. Within that stretch it comes nearest at 6.56 eV, where ε is −1.7 + 7.0i along a, 1.1 + 6.8i along b and −0.42 + 6.8i along c."]}, "run_times": {"this_property": ["r²SCAN single point with independent-particle optics (10 atoms, 630 k-points, 55 empty bands, k·p interpolation between the k-points): 16 min on 4 vCPUs (AMD EPYC)."]}}